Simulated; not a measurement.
{"formula": "DyFeO3", "space_group": "Pnma", "property": "relaxed structure and ground state", "method": {"name": "B3LYP", "program": "our DFT code", "in_general": "The crystal is relaxed with density functional theory in our DFT code, a plane-wave PAW code, using B3LYP, a hybrid functional that was fitted to molecules, with a fifth of exact exchange, with spin. DFT starts from a learned potential's guess (PET-MAD or PET-OMat) where that lies near the starting structure, and from the starting structure too where the guess goes far. A few collinear magnetic orders are tried wherever a moment survives, and the relaxation keeps the starting symmetry unless such an order lowers it. All this is at 0 K, for perfectly ordered crystals, without zero-point energy, spin–orbit coupling, a Hubbard U or long-range dispersion forces. Here r²SCAN relaxes each crystal first and searches its magnetic orders. B3LYP then relaxes it again on a coarser k-mesh, and its energy is corrected to the usual mesh by the change that r²SCAN shows between the two. In HSE06, where we tested it, that leaves an error of about 2 meV per atom in an insulator, and up to 20 in a metal. Where both functionals give a crystal no moments and a gap of over 0.15 eV, and r²SCAN shows that the coarser mesh displaces its structure, that is corrected in the same way.", "caveats": ["Holding 4f in the core can leave false steps in formation energy against La and Lu, which keep it in the valence. We haven't measured them in B3LYP. A frozen 4f shell overstates the lanthanides' contraction. In our r²SCAN tests against measured cells, insulators' volumes were typically 2% too large with Pr or Nd and 1 to 2% too small with Dy to Tm, against 0.5% too large with Y, La or Lu.", "Our PAW files hold the 4f electrons of Dy in the core, as those of a trivalent ion, so its 4f moments and levels are left out unless a method treats that shell by name."]}, "notes": ["Dy is calculated as trivalent, with its 4f electrons held in the core, so their moment and levels are left out. Its PAW file is pslibrary's, regenerated by Quantum ESPRESSO 7.5's atomic code with an added f projector that was set by agreement with VASP.", "Holding 4f in the core can leave false steps in formation energy against La and Lu, which keep it in the valence. We haven't measured them in B3LYP. A frozen 4f shell overstates the lanthanides' contraction. In our r²SCAN tests against measured cells, insulators' volumes were typically 2% too large with Pr or Nd and 1 to 2% too small with Dy to Tm, against 0.5% too large with Y, La or Lu."], "values": {"volume_Å3_per_atom": 11.51, "density_g_per_cm3": 7.69, "formation_energy_eV_per_atom": -2.856, "band_gap_eV": 3.54, "least_direct_gap_eV": 3.54, "magnetic_order_without_4f_moments": "antiferromagnetic", "net_spin_moment_without_4f_moments_μB_per_formula_unit": 0.0, "largest_atomic_spin_moment_without_4f_moments_μB": 3.92}, "structure": {"cell": {"a": 5.633, "b": 7.683, "c": 5.318}, "sites": [["Dy", "4c", 0.0687, 0.25, 0.4809], ["Fe", "4a", 0, 0, 0], ["O", "4c", 0.4586, 0.25, 0.6138], ["O", "8d", 0.1958, 0.5587, 0.6944]], "relaxed_in": "B3LYP", "starting_structure": "a measured one from the Crystallography Open Database", "before_relaxation": {"space_group": "Pnma", "cell": {"a": 5.596, "b": 7.629, "c": 5.301}, "sites": [["Dy", "4c", 0.0666, 0.25, 0.4828], ["Fe", "4a", 0, 0, 0], ["O", "4c", 0.4626, 0.25, 0.6081], ["O", "8d", 0.1967, 0.5557, 0.6925]]}}, "measured": ["Measured at 293 K: a = 5.596 Å, b = 7.629 Å and c = 5.301 Å (Streltsov and Ishizawa, Acta Crystallographica B, 1999; COD 2003125). The relaxed volume is 1.7% larger. In the measured cell, the relaxed fractional coordinates put every atom within 0.04 Å of its measured place."], "notes_on_the_results": {"notes": ["Relaxed DyFeO₃: space group Pnma, 20 atoms in the primitive cell, 11.51 Å³ per atom, 7.69 g/cm³", "Neighbours: Dy has 8 O at 2.24 to 2.73 Å [1 more O at 3.22 Å]. Fe has 6 O (2 at 2.01, 2 at 2.03 and 2 at 2.05 Å) [FeO₆ octahedron]. O1 has 2 Fe at 2.03 Å (143° apart) and 2 Dy at 2.24 and 2.31 Å. O2 has 2 Fe at 2.01 and 2.05 Å (145° apart) and 3 Dy (1 at 2.29, 1 at 2.50 and 1 at 2.73 Å). The shortest Dy–Fe distance is 3.10 Å, Dy–Dy 3.74 Å and Fe–Fe 3.84 Å.", "Formation energy: −2.856 eV per atom, from hcp Dy (space group P6_3/mmc, with weak antiferromagnetic 5d moments in B3LYP), ferromagnetic bcc Fe (space group Im-3m) and O₂ molecules.", "Magnetism: antiferromagnetic, with no net moment. Spins are opposed in all of the Fe–Fe pairs at 3.84 Å and in all at 3.87 Å. The spins form alternating (110) layers, 2.3 Å apart. The pairs that O bridges at over 140° are Fe–O–Fe at 3.84 Å (143°) and 3.87 Å (145°), all opposed. The moments within atomic spheres, whose radii are about 0.4 of each atom's shortest bond and so grow with it, are Fe ±3.92 μB. Dy's 4f moment is left out, since its 4f electrons are held in the core. r²SCAN searched the magnetic orders from 18 collinear starts, and its best with opposed spins was then relaxed in B3LYP, as were parallel spins. In B3LYP it lies 208 meV per Fe below them. In r²SCAN itself, the best order with opposed spins lies 281 meV per Fe below parallel spins.", "r²SCAN had relaxed the crystal to 11.17 Å³ per atom.", "Band gap (B3LYP): 3.54 eV, direct, at the zone-boundary point k = (0, 0.5, 0.5). On this structure r²SCAN's gap is 1.71 eV, and direct. Here k is in the reciprocal axes of the conventional cell."]}, "run_times": {"this_calculation": ["Our DFT code, r²SCAN single point, 7 runs (20 atoms): from 12 s (72 k-points, light settings) to 25 s (54 k-points, spin-polarised) on 4 vCPUs (Intel Xeon), summing to 2.2 min.", "Our DFT code, r²SCAN single point, 21 runs (spin-polarised): from 7 s (20 atoms, 72 k-points, light settings) to 46 s (40 atoms, 32 k-points, light settings) on 16 vCPUs, summing to 7.6 min.", "Our DFT code, r²SCAN relaxation, 2 runs (20 atoms, spin-polarised): 12 s (54 k-points, 6 steps) and 17 s (90 k-points, 5 steps) on 16 vCPUs (Intel Xeon).", "Our DFT code, B3LYP single point, 4 runs (20 atoms, 24 k-points, spin-polarised): 1.7 to 4.0 min each on 16 vCPUs, summing to 11 min.", "Our DFT code, PBEsol+U single point, 2 runs (20 atoms, 18 k-points, spin-polarised): 17 to 18 s each on 4 vCPUs (Intel Xeon).", "Our DFT code, B3LYP relaxation, 2 runs (20 atoms, 24 k-points, spin-polarised): 9.1 min (6 steps) and 9.6 min (7 steps) on 16 vCPUs.", "Our DFT code, r²SCAN single point with band energies, 2 runs (20 atoms, 180 k-points, spin-polarised): 18 s (bands at 5 k-points) and 32 s (bands at 101 k-points) on 16 vCPUs (Intel Xeon).", "Our DFT code, B3LYP single point with band energies (20 atoms, 32 k-points, bands at 1 k-point, spin-polarised): 2.3 min on 16 vCPUs (AMD EPYC).", "Together these used 11 vCPU-hours."]}}